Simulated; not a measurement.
{"material": "amorphous SiO₂/largely crystalline HfO₂ with an oxide layer of 50% In and 50% Na", "family": "dipole layers between amorphous silica and largely crystalline hafnia", "design": {"dopant": "Na", "codopant": "In", "share": 50}, "added_cations_1e14_per_cm2": {"In": 3.63, "Na": 3.63}, "method": "Learned potentials made this structure. NEP89 quenched the two films, and PET-MAD relaxed them, and then, with every mass set to 25 u, melted the middle of the stack at 5000 K, held it at 3200 K for 4.5 ps, cooled it to 1400 K in 9 ps and then to 100 K, and relaxed it. r²SCAN at 500 eV (PAW, Γ point, dipole correction) then relaxed it for up to 12 steps, towards 0.12 eV/Å. Atoms tagged 0 stayed where the potentials put them, and those tagged 2 moved as one body. The undoped stacks' and crystalline oxides' values were calculated beforehand in the DFT code, with the same PAW files. A threshold shift is the vacuum step of a blank, which is the same stack with a layer of HfO₂, less this stack's.", "check_against_measurements": "This method missed its check: for six elements, differences between mean shifts were 0.32 V off, where 0.25 was allowed and predicting no change gives 0.44. That supports a large change's direction, and not its size. The other quantities are unchecked. No measured shift was compared for In. No measured shift was compared for Na.", "limits": "There is no silicon channel, gate metal or fixed charge, and the layer was put at the interface by hand. The potentials have no explicit long-range electrostatics. PET-MAD's energies favour large dipoles more than r²SCAN's do, so it probably exaggerates differences between layers. The slab's free faces can set its gap. The melt's height is fixed by an assumed volume for each oxide, which the added thickness mostly repeats.", "note": "This is one small glass. Its step scatters from glass to glass by 0.6 to 1.2 V, depending on the layer, so only the mean of many is a prediction. A state's shares are as the DFT code divides it among the atoms, and another division would give other shares.", "zero_of_the_shifts": "The blank only adds HfO₂ to HfO₂, which should shift nothing, yet its vacuum step lies 0.26 ± 0.05 V from that of the stack with no layer, for an unknown cause. So the zero of these shifts is unsure by about that much, and those from the blank were mostly more negative than the measured ones.", "threshold_shift_of_all_cells_V": {"mean": -0.918, "standard_error": 0.085, "cells": 128, "mean_from_the_stack_with_no_layer": -0.653}, "r2SCAN": {"vacuum_step_hafnia_less_silica_eV": -1.295, "slab_gap_eV": 3.627, "highest_filled_state_shares": {"O": 0.95, "Si": 0.0, "Hf": 0.03, "Na": 0.0, "In": 0.01}, "lowest_empty_state_shares": {"O": 0.54, "Si": 0.03, "Hf": 0.08, "Na": 0.02, "In": 0.32}, "threshold_shift_V": 0.029, "largest_force_left_eV_per_angstrom": 0.089, "dopants": {"In": {"effective_coordination_number": 4.34, "oxygen_bond_angstrom": 2.104, "share_of_its_oxygens_on_Si": 0.5, "share_of_its_oxygens_on_Hf": 0.62}, "Na": {"effective_coordination_number": 5.28, "oxygen_bond_angstrom": 2.359, "share_of_its_oxygens_on_Si": 0.48, "share_of_its_oxygens_on_Hf": 0.65}}, "Si_O_Si_bridges": 42, "oxygens_on_one_Si": 12, "O_O_bonds": 0}, "structure_from_the_learned_potentials": {"cell_angstrom": [10.5, 10.5, 29.0], "elements": "O O Si O O O O O O Si Si O Si Si Si O O O Si O O O Si O O O Si Si O O Si O O O Si O Si O O Si O O O O O Si O Si O Si Si O O Si Si Si O O O O O Si O O O O Si Si O O O O Hf O O Hf Hf O O Hf O O O Hf O O O O O O O O O Hf O O O Hf Hf O O Hf O Hf O O Hf O Hf O Hf O O O Hf O Hf Hf O O O O O Hf Hf O Hf Hf Hf Hf O O O O O O Hf O O O O Hf O O Na In Na In Na O O O O O Na In In O O O", "tags": "0111101110000010111110111110000101101110001000100110001101101110110101012112212111112221121122221122211112222121211112222211211211111122112222221111111111111111", "positions_angstrom": [[4.499, 5.243, 8.28], [1.823, 2.796, 10.222], [5.425, 3.68, 12.315], [6.026, 4.734, 15.71], [2.248, 8.486, 11.978], [5.368, 9.921, 8.11], [6.939, 4.069, 12.846], [9.325, 0.089, 10.592], [8.291, 5.794, 14.054], [0.792, 3.009, 8.931], [7.914, 2.068, 6.656], [8.447, 5.785, 8.79], [2.76, 0.124, 5.916], [0.438, 2.083, 6.146], [7.769, 6.672, 9.979], [2.792, 8.955, 5.502], [10.42, 7.214, 15.0], [8.088, 8.274, 10.094], [0.614, 7.532, 16.401], [8.268, 5.891, 11.319], [1.089, 6.071, 17.073], [0.823, 3.657, 5.761], [3.621, 8.224, 11.093], [5.887, 1.087, 10.062], [7.119, 10.262, 11.898], [7.961, 2.187, 11.289], [1.639, 2.073, 11.711], [3.788, 9.513, 8.304], [1.086, 4.467, 8.212], [6.609, 2.054, 5.651], [2.963, 7.455, 6.333], [3.705, 6.678, 10.523], [4.731, 3.863, 6.026], [6.175, 6.548, 9.768], [4.825, 5.669, 9.853], [4.02, 1.155, 5.497], [3.263, 3.192, 14.306], [1.879, 8.529, 16.158], [4.811, 8.509, 12.174], [8.201, 5.135, 7.333], [9.337, 1.757, 5.903], [6.716, 5.608, 6.764], [0.027, 2.022, 11.989], [8.079, 3.522, 7.36], [2.84, 0.066, 7.535], [6.01, 0.874, 8.526], [5.065, 4.359, 10.854], [5.057, 2.26, 6.184], [9.622, 5.495, 6.562], [9.431, 1.712, 10.831], [6.668, 1.248, 11.432], [3.342, 8.028, 7.81], [1.396, 0.926, 5.456], [5.08, 5.308, 6.751], [2.04, 9.949, 12.772], [7.477, 5.612, 12.692], [7.493, 1.018, 7.847], [2.216, 0.572, 11.592], [4.336, 4.072, 13.421], [1.676, 6.366, 6.35], [2.447, 4.31, 15.191], [5.38, 7.615, 13.448], [9.833, 2.706, 9.613], [4.261, 6.503, 5.953], [3.629, 9.333, 9.914], [4.055, 2.122, 15.247], [0.707, 5.04, 6.7], [8.432, 9.375, 11.287], [0.707, 1.94, 7.728], [2.268, 2.678, 13.083], [5.08, 1.998, 7.797], [6.507, 8.369, 14.323], [8.987, 4.774, 22.005], [8.779, 9.25, 19.846], [7.277, 3.076, 17.408], [3.736, 2.188, 23.111], [7.236, 2.188, 23.113], [10.144, 0.639, 18.233], [5.485, 6.137, 23.486], [0.729, 6.101, 19.106], [4.614, 7.483, 17.446], [5.665, 7.74, 19.765], [1.575, 1.034, 16.074], [7.746, 3.964, 15.254], [0.232, 8.911, 21.729], [8.988, 3.332, 23.535], [3.735, 8.91, 21.726], [3.642, 5.142, 17.781], [7.005, 2.076, 14.956], [3.74, 6.188, 21.527], [5.363, 10.271, 19.789], [9.769, 2.836, 15.086], [7.23, 8.909, 21.728], [8.98, 10.023, 22.012], [7.234, 6.19, 21.527], [8.981, 0.888, 23.485], [2.303, 2.349, 19.385], [0.305, 1.879, 19.554], [5.483, 10.027, 22.015], [7.24, 3.66, 21.719], [1.985, 3.33, 23.529], [2.976, 10.233, 15.852], [6.082, 6.404, 12.629], [5.862, 1.748, 16.469], [9.001, 2.76, 19.827], [0.236, 6.191, 21.526], [5.488, 4.776, 22.004], [5.484, 0.892, 23.492], [0.232, 7.434, 23.115], [8.969, 5.884, 19.451], [3.734, 7.434, 23.115], [7.04, 0.295, 17.628], [8.98, 8.578, 23.54], [5.199, 4.888, 19.892], [8.67, 4.106, 18.369], [1.84, 10.435, 20.029], [7.669, 7.592, 19.801], [0.234, 2.187, 23.109], [1.983, 6.135, 23.482], [3.738, 3.659, 21.717], [1.984, 0.888, 23.482], [0.232, 0.94, 21.526], [4.115, 7.079, 14.318], [8.805, 9.741, 17.7], [7.23, 7.434, 23.116], [2.152, 7.414, 19.325], [3.751, 3.74, 19.102], [1.983, 10.022, 22.01], [5.556, 9.257, 17.923], [4.04, 6.674, 19.279], [3.493, 9.936, 17.917], [10.201, 8.06, 17.665], [7.383, 8.177, 17.889], [4.732, 2.159, 18.354], [3.741, 0.94, 21.528], [1.983, 8.577, 23.538], [3.567, 0.681, 19.432], [9.078, 9.813, 15.685], [7.231, 0.94, 21.529], [0.236, 3.66, 21.715], [5.481, 8.581, 23.544], [1.987, 4.774, 22.004], [8.984, 6.137, 23.484], [5.486, 3.334, 23.53], [5.559, 0.03, 13.818], [8.616, 8.08, 14.416], [1.853, 6.967, 13.695], [0.568, 4.114, 16.142], [1.371, 9.281, 18.379], [5.094, 10.344, 16.127], [3.239, 10.074, 13.865], [0.22, 3.769, 18.274], [0.641, 10.082, 13.521], [9.032, 8.554, 12.485], [6.969, 1.642, 19.488], [10.34, 0.855, 14.933], [4.413, 5.917, 15.986], [5.545, 2.03, 12.311], [9.049, 4.877, 16.552], [2.12, 4.903, 19.907]]}, "structure_after_r2SCAN": {"cell_angstrom": [10.5, 10.5, 29.0], "elements": "O O Si O O O O O O Si Si O Si Si Si O O O Si O O O Si O O O Si Si O O Si O O O Si O Si O O Si O O O O O Si O Si O Si Si O O Si Si Si O O O O O Si O O O O Si Si O O O O Hf O O Hf Hf O O Hf O O O Hf O O O O O O O O O Hf O O O Hf Hf O O Hf O Hf O O Hf O Hf O Hf O O O Hf O Hf Hf O O O O O Hf Hf O Hf Hf Hf Hf O O O O O O Hf O O O O Hf O O Na In Na In Na O O O O O Na In In O O O", "tags": "0111101110000010111110111110000101101110001000100110001101101110110101012112212111112221121122221122211112222121211112222211211211111122112222221111111111111111", "positions_angstrom": [[4.499, 5.243, 8.28], [1.818, 2.804, 10.199], [5.398, 3.774, 12.278], [5.948, 4.862, 15.651], [2.241, 8.521, 12.005], [5.368, 9.921, 8.11], [6.898, 4.202, 12.821], [9.288, 0.167, 10.518], [8.248, 5.953, 14.0], [0.792, 3.009, 8.931], [7.914, 2.068, 6.656], [8.447, 5.785, 8.79], [2.76, 0.124, 5.916], [0.438, 2.083, 6.146], [7.761, 6.734, 9.929], [2.792, 8.955, 5.502], [10.409, 7.375, 14.971], [8.066, 8.343, 10.036], [0.573, 7.752, 16.372], [8.259, 5.973, 11.279], [0.984, 6.322, 17.129], [0.823, 3.657, 5.761], [3.594, 8.285, 11.082], [5.878, 1.11, 10.058], [7.134, 10.346, 11.891], [7.94, 2.271, 11.273], [1.612, 2.093, 11.678], [3.788, 9.513, 8.304], [1.086, 4.467, 8.212], [6.609, 2.054, 5.651], [2.963, 7.455, 6.333], [3.709, 6.738, 10.514], [4.731, 3.863, 6.026], [6.168, 6.622, 9.704], [4.826, 5.735, 9.825], [4.02, 1.155, 5.497], [3.144, 3.424, 14.209], [1.805, 8.783, 16.15], [4.816, 8.645, 12.095], [8.201, 5.135, 7.333], [9.337, 1.757, 5.903], [6.716, 5.608, 6.764], [-0.003, 2.054, 11.968], [8.079, 3.522, 7.36], [2.84, 0.066, 7.535], [6.01, 0.874, 8.526], [5.09, 4.426, 10.803], [5.057, 2.26, 6.184], [9.622, 5.495, 6.562], [9.399, 1.777, 10.8], [6.65, 1.325, 11.422], [3.342, 8.028, 7.81], [1.396, 0.926, 5.456], [5.08, 5.308, 6.751], [2.026, 9.999, 12.771], [7.445, 5.738, 12.637], [7.493, 1.018, 7.847], [2.169, 0.592, 11.56], [4.261, 4.225, 13.309], [1.676, 6.366, 6.35], [2.226, 4.562, 14.939], [5.375, 7.762, 13.364], [9.82, 2.764, 9.593], [4.261, 6.503, 5.953], [3.566, 9.379, 9.898], [3.913, 2.426, 15.234], [0.707, 5.04, 6.7], [8.415, 9.449, 11.223], [0.707, 1.94, 7.728], [2.236, 2.75, 13.011], [5.08, 1.998, 7.797], [6.501, 8.49, 14.262], [8.8, 5.254, 21.892], [8.62, 9.526, 19.721], [7.234, 3.335, 17.314], [3.548, 2.668, 22.998], [7.048, 2.668, 23.0], [9.999, 0.868, 18.083], [5.297, 6.617, 23.373], [0.533, 6.732, 19.115], [4.501, 7.883, 17.347], [5.458, 8.187, 19.68], [1.465, 1.269, 15.964], [7.732, 4.138, 15.178], [0.044, 9.391, 21.616], [8.801, 3.812, 23.422], [3.548, 9.39, 21.614], [3.529, 5.539, 17.632], [6.905, 2.276, 14.887], [3.552, 6.668, 21.414], [5.214, 10.728, 19.707], [9.663, 3.047, 14.975], [7.042, 9.389, 21.615], [8.792, 10.503, 21.9], [7.046, 6.67, 21.414], [8.793, 1.368, 23.372], [2.159, 2.787, 19.283], [0.184, 2.155, 19.368], [5.296, 10.507, 21.903], [7.052, 4.14, 21.606], [1.797, 3.81, 23.416], [2.884, 10.485, 15.768], [6.068, 6.547, 12.544], [5.716, 2.115, 16.378], [8.882, 3.033, 19.745], [0.048, 6.671, 21.413], [5.3, 5.256, 21.891], [5.296, 1.372, 23.379], [0.045, 7.914, 23.003], [8.797, 6.179, 19.411], [3.546, 7.914, 23.002], [6.93, 0.61, 17.554], [8.792, 9.058, 23.427], [5.009, 5.365, 19.79], [8.609, 4.369, 18.284], [1.643, 10.912, 19.89], [7.466, 7.927, 19.684], [0.046, 2.667, 22.996], [1.796, 6.615, 23.369], [3.55, 4.139, 21.604], [1.796, 1.368, 23.37], [0.044, 1.42, 21.413], [4.114, 7.233, 14.237], [8.647, 10.019, 17.566], [7.042, 7.914, 23.004], [2.008, 7.97, 19.294], [3.574, 4.181, 18.989], [1.796, 10.502, 21.898], [5.423, 9.662, 17.874], [3.844, 7.109, 19.178], [3.376, 10.335, 17.847], [10.128, 8.311, 17.63], [7.215, 8.463, 17.769], [4.596, 2.596, 18.278], [3.554, 1.42, 21.415], [1.796, 9.057, 23.425], [3.422, 1.13, 19.322], [8.983, 10.008, 15.566], [7.043, 1.42, 21.416], [0.048, 4.14, 21.602], [5.293, 9.061, 23.432], [1.8, 5.254, 21.891], [8.796, 6.617, 23.371], [5.299, 3.814, 23.417], [5.636, 0.154, 13.865], [8.622, 8.229, 14.341], [1.863, 6.813, 13.648], [0.473, 4.37, 16.048], [1.213, 9.755, 18.206], [4.995, 10.674, 16.057], [3.252, 10.208, 13.82], [0.052, 3.8, 18.041], [0.645, 10.175, 13.552], [9.055, 8.635, 12.406], [6.83, 2.019, 19.349], [10.253, 1.069, 14.812], [4.573, 6.283, 15.981], [5.533, 2.128, 12.289], [8.982, 5.145, 16.456], [1.935, 5.417, 19.754]]}, "run_times": ["melt and quench of 2 cells with the learned potential PET-MAD, 64 runs (160 atoms): 1,886 to 6,805 s each on 4 vCPUs (AMD EPYC, Intel Xeon).", "r²SCAN relaxation, 128 runs (160 atoms): 115 to 591 s each on 16 vCPUs (AMD EPYC, Intel Xeon).", "HSE06 single point, 4 runs (160 atoms): 429 to 851 s each on 16 vCPUs (AMD EPYC, Intel Xeon)."]}